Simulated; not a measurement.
{"material": "amorphous Co₇₂Ta₁₆B₁₂", "nominal_atomic_percent": {"B": 12.0, "Co": 72.0, "Ta": 16.0}, "how_its_cells_were_made": "The learned potential PET-OMat-S 1.0 cooled 4 melts of about 100 atoms (starting temperature 3800 to 4000 K) at 100 to 110 K/ps, with its pressure corrected to DFT's, to 45% of their starting temperature, and then to 300 K in a few ps. VASP, in r²SCAN at one k-point, with collinear spin from a ferromagnetic start, then relaxed each glass's atoms and volume at 0 K. So fast a quench leaves more disorder than a real glass has, and the composition may really crystallise or unmix.", "cell": "Number 2 of 4. One cell's values scatter about the glass's.", "atoms_in_the_cell": {"B": 12, "Co": 72, "Ta": 16}, "structure": {"method": "A learned potential's quench, relaxed in r²SCAN by VASP.", "cubic_cell_side_angstrom": 10.402, "positions_angstrom": {"B": [[6.65, 0.35, 6.54], [2.1, 9.48, 3.62], [3.3, 5.06, 3.58], [9.19, 3.05, 1.7], [10.17, 3.9, 4.31], [6.15, 10.38, 9.8], [1.25, 1.91, 8.74], [9.03, 0.27, 8.72], [5.78, 2.87, 8.67], [7.0, 3.05, 10.1], [2.82, 4.6, 7.72], [3.99, 3.66, 0.96]], "Co": [[8.38, 7.39, 8.34], [9.94, 3.14, 7.45], [1.15, 3.97, 8.92], [7.17, 6.81, 3.9], [7.53, 8.38, 2.0], [5.29, 9.25, 6.71], [4.83, 9.0, 9.01], [4.05, 10.08, 2.89], [0.83, 7.94, 3.75], [8.49, 1.39, 7.06], [7.59, 1.86, 1.29], [7.34, 1.42, 9.07], [8.3, 10.11, 0.18], [8.87, 9.99, 5.66], [5.47, 4.33, 10.25], [9.63, 5.25, 9.17], [9.8, 8.88, 9.03], [3.73, 1.85, 1.85], [1.81, 0.6, 2.09], [1.58, 2.48, 0.5], [8.15, 0.11, 2.89], [6.8, 8.25, 10.09], [5.24, 0.89, 8.11], [8.05, 4.53, 3.14], [8.89, 5.57, 7.02], [1.96, 3.56, 4.57], [2.85, 8.08, 9.88], [0.71, 2.65, 2.87], [5.87, 1.41, 3.01], [0.66, 7.3, 10.29], [0.07, 1.97, 5.37], [1.82, 6.59, 1.76], [6.49, 2.55, 6.74], [6.05, 10.11, 1.43], [1.35, 6.36, 8.17], [9.95, 1.07, 1.52], [4.72, 8.19, 1.27], [8.88, 2.34, 3.49], [1.83, 2.58, 6.95], [4.98, 6.67, 9.86], [9.35, 6.5, 2.43], [1.14, 9.76, 5.64], [7.74, 3.76, 8.26], [4.2, 5.64, 1.72], [8.94, 8.4, 4.02], [2.31, 8.81, 1.62], [8.55, 3.54, 5.62], [5.01, 0.89, 5.33], [7.12, 5.73, 9.2], [6.45, 3.26, 4.42], [8.11, 4.39, 0.59], [3.51, 5.33, 5.57], [7.38, 9.6, 8.06], [5.41, 5.3, 3.84], [5.41, 1.82, 0.17], [4.92, 4.81, 7.98], [3.51, 9.25, 5.27], [2.04, 7.38, 5.73], [1.23, 5.65, 3.81], [9.28, 5.92, 4.74], [2.45, 4.04, 2.15], [4.2, 3.17, 3.82], [5.92, 3.57, 2.01], [6.13, 7.32, 7.82], [3.78, 0.04, 0.16], [5.17, 7.3, 5.43], [8.76, 7.0, 0.23], [1.53, 8.74, 8.0], [0.01, 0.18, 3.77], [0.26, 0.55, 7.55], [7.57, 7.8, 6.04], [7.46, 1.26, 4.89]], "Ta": [[6.54, 5.27, 6.11], [6.55, 6.16, 1.52], [4.12, 3.01, 6.35], [1.23, 10.37, 10.0], [2.55, 1.2, 4.52], [10.09, 8.93, 1.68], [3.44, 2.64, 9.18], [9.55, 2.4, 9.81], [3.65, 7.05, 7.56], [3.63, 7.41, 3.49], [0.87, 4.93, 6.29], [10.13, 7.81, 6.48], [6.26, 9.27, 4.16], [0.27, 4.69, 1.13], [2.84, 5.35, 10.07], [2.97, 0.29, 7.43]]}}, "density": {"method": "The volume that VASP's r²SCAN gave after the learned potential's quench.", "known_error": "Against 31 measured amorphous metals it was 3% high on average, and its root-mean-square error in a change was 9%.", "g_per_cm3": 10.7}}